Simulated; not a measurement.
{"formula": "TiC", "space_group": "Fm-3m", "property": "plasma frequency and Fermi velocity", "method": {"name": "r²SCAN", "program": "The DFT code and BoltzTraP2 26.3.1", "known_error": "In our tests on 28 metals, its plasma frequencies missed the measured ones by 13% in the median and were mostly too high, most of all in the magnets Fe and FeSn, at 1.7 and 2.6 times the measured."}, "notes": ["BoltzTraP2 interpolated the bands from 752 irreducible k-points. The sums over the Fermi surface are at 300 K, without spin–orbit coupling. The plasma frequency is Drude's, unscreened. All electrons are taken to have one mean free path λ, which isn't calculated. Correlations that make electrons heavier are left out."], "values": {"plasma_frequency_eV": 3.83, "rms_fermi_velocity_1e5_m_per_s": 6.78, "resistivity_times_mean_free_path_1e-16_ohm_m2": 23.3}, "structure": {"cell": {"a": 4.328}, "sites": [["Ti", "4a", 0, 0, 0], ["C", "4b", 0.5, 0.5, 0.5]], "relaxed_in": "r²SCAN", "starting_structure": "a measured one from the Crystallography Open Database"}, "ground_state": {"method": "r²SCAN", "program": "dft", "energy_above_hull_meV_per_atom": 0, "magnetic_order": "none"}, "run_times": {"this_property": ["r²SCAN single point with band energies, 5 runs (2 atoms, 13×13×13 k-mesh): from 1 s (bands at 120 k-points) to 2 s (bands at 320 k-points) on 4 vCPUs (AMD EPYC), summing to 8 s.", "BoltzTraP2, band interpolation and Boltzmann transport, 3 runs (2 atoms, 4 bands): from 8 s (120 irreducible k-points) to 12 s (752 irreducible k-points) on 4 vCPUs (Intel Xeon), summing to 29 s.", "Together these used 2.5 vCPU-minutes."]}}